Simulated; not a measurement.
{"formula": "ScNiRu", "space_group": "Imma", "property": "surface energy and work function", "of": {"face": "(0 1 1)", "terminations": ["half a plane of Sc, with Ru at 0.51 Å beneath it as cut", "half a plane of Sc, with Ni2Ru at 1.55 Å beneath it as cut"]}, "method": {"name": "r²SCAN on a slab", "program": "dft", "known_error": "In our r²SCAN tests, work functions were 0.2 eV too low on average and up to 0.7 (37 faces of 16 crystals), and five elements' mean surface energies within 21% of measurement; compounds' are untested."}, "notes": ["The slab has no spin, so any moment that Ni would take up at the face is left out.", "The surface stress is rough: in our test on one face of a metal, it went from 0.8 to 1.9 N/m with the mesh and the thickness.", "The cut leaves half of one plane on each side, and a face that ends in a whole plane can have very different values.", "The cut breaks 23.1 Sc–Ni (2.91 to 3.02 Å), 18.5 Sc–Ru (2.90 to 3.00 Å), 9.2 Ni–Ru (2.53 Å), 9.2 Sc–Sc (3.04 to 3.10 Å) and 4.6 Ru–Ru (2.48 Å) bonds per nm², for the two new faces together.", "The slab's two sides differ, so its energy and stress are their means, and any pair of numbers is in the order of the terminations.", "The slab is bare and stoichiometric. A learned potential (PET-OMat) chose its cut and starting positions, from which r²SCAN relaxed it, with its middle held. A reconstruction may have been missed, and no other thickness was tried."], "values": {"mean_surface_energy_J_per_m2": 2.33, "work_function_eV": [3.84, 3.25], "mean_tensile_surface_stress_averaged_over_directions_N_per_m": 2.6, "outer_atoms_move_out_from_slab_middle_A": [{"Sc": -0.2}, {"Sc": -0.29}]}, "structure": {"cell": {"a": 4.893, "b": 4.953, "c": 7.326}, "sites": [["Sc", "4e", 0, 0.25, 0.6268], ["Ni", "4c", 0.25, 0.25, 0.25], ["Ru", "4a", 0, 0, 0]], "relaxed_in": "r²SCAN", "starting_structure": "a calculated one, made by putting other elements into a structure from the Materials Project or the Crystallography Open Database and relaxing it with the learned potential PET-OMat", "slab": {"atoms": 48, "thickness_A": 16.4, "surface_cell": {"a": 4.89, "b": 8.84, "gamma": 90.0}}}, "ground_state": {"method": "r²SCAN", "program": "dft", "energy_above_hull_meV_per_atom": 0, "magnetic_order": "none"}, "notes_on_the_results": {"notes": ["Another cut of this face gives 2.31 J/m², as the mean of its two sides.", "Another cut of this face gives 2.44 J/m²."]}, "run_times": {"this_property": ["The learned potential PET-OMat, first guess at the structure, which DFT may not use (6 atoms): 6 s on 4 vCPUs (Intel Xeon).", "The learned potential PET-OMat, screening and relaxations of candidate slabs, 3 runs (at most 112 atoms): from 48 s (1 face) to 2.8 min (12 faces) on 16 vCPUs (AMD EPYC), summing to 4.5 min.", "r²SCAN relaxation in a fixed cell (24 atoms, 64 k-points, cell with vacuum, 5 steps): 3.7 min on 4 vCPUs (Intel Xeon 6975P-C).", "r²SCAN relaxation in a fixed cell, 2 runs (48 atoms, cell with vacuum, 5 steps): 6 s (32 k-points) and 7 s (40 k-points) on one H100 GPU.", "r²SCAN relaxation in a fixed cell, 4 runs (cell with vacuum): from 34 s (24 atoms, 64 k-points, 4 steps) to 2.4 min (48 atoms, 40 k-points, 5 steps) on 16 vCPUs (AMD EPYC), summing to 5.1 min.", "r²SCAN single point, 5 runs: from 82 s (6 atoms, 1,936 k-points) to 6.2 min (48 atoms, 72 k-points, cell with vacuum) on 4 vCPUs, summing to 18 min.", "r²SCAN single point, 8 runs: from 19 s (6 atoms, 2,376 k-points) to 2.5 min (48 atoms, 84 k-points, cell with vacuum) on 16 vCPUs (AMD EPYC), summing to 9.4 min.", "Together these used 6.5 vCPU-hours and 13 s of an H100.", "These runs were for 7 cuts of its faces together."]}}